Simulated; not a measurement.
{"formula": "La6MnSb2", "space_group": "P-62m", "property": "magnetic moments under pressure", "method": {"name": "r²SCAN+rVV10, from cells of slightly less and more volume with the shape and atoms relaxed, at 0 K", "program": "dft", "known_error": "In our tests of r²SCAN on three strongly magnetic metals, the net moment's fall with pressure was within 12% of the measured one in two of them, but three times too small in YFe₂, and in 29 crystals whose d ln m/d ln V was 1 or more, another meta-GGA found no magnetic order in half, and typically differed by a factor of two in the rest."}, "notes": ["The values leave out spin–orbit coupling.", "The remaining notes are on the crystal's structure and ground state.", "r²SCAN+rVV10 can give a metal moments that are too large, or that the real one lacks, and can choose the wrong order."], "caution": "The crystal's structure or ground state is in some doubt; see the notes after the results.", "values": {"log_moment_slope_with_log_volume": 1.05, "hydrostatic_bulk_modulus_GPa": 41.9}, "structure": {"cell": {"a": 8.626, "c": 4.568}, "sites": [["La", "3f", 0.4146, 0, 0], ["La", "3g", 0.7576, 0, 0.5], ["Mn", "1a", 0, 0, 0], ["Sb", "2d", "1/3", "2/3", 0.5]], "relaxed_in": "r²SCAN+rVV10", "starting_structure": "a calculated one from the Alexandria database"}, "ground_state": {"method": "r²SCAN+rVV10", "program": "dft", "energy_above_hull_meV_per_atom": 33, "magnetic_order": "ferrimagnetic", "kind_of_order_is_decided_in_this_method": false}, "notes_on_the_results": {"notes": ["With 2% less and more volume (steps of 0.02 in ln V), and the shape and atoms relaxed, in the same magnetic order, the pressure changes by +0.87 and −0.81 GPa, which is a bulk modulus of 41.9 GPa. Each 1% of volume changes a by 0.32% and c by 0.37%.", "The integral of the spin density's size, which is 1.07 μB per atom, changes by −2.14% when squeezed and by +2.08% when stretched, so d ln m/d ln V is 1.05. The net moment changes by −0.082 and +0.084 μB per formula unit.", "The remaining notes are on the crystal's structure and ground state.", "The magnetic order is undecided, since the lowest states are too close to rank with confidence."]}, "run_times": {"this_property": ["r²SCAN+rVV10 relaxation in a fixed cell, 5 runs (9 atoms, 396 k-points, spin-polarised): from 43 s (1 step) to 99 s (3 steps) on 16 vCPUs (Intel Xeon), summing to 6.1 min."]}}